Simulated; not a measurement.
{"formula": "Zn4P6N12Se", "space_group": "I-43m", "property": "lattice thermal conductivity", "of": {"temperature_K": 300}, "method": {"name": "the phonons' Boltzmann equation with three-phonon, four-phonon and isotope scattering, and wave-like tunnelling between branches, on forces from r²SCAN", "program": "The DFT code, phono3py 4.13 and FourPhonon 1.3, with our own scripts for the force constants and the isotopes' scattering", "known_error": "In our test of r²SCAN near 300 K on 44 crystals that are bonded in three dimensions, it lay typically 13% above single crystals' measured values and 50% above polycrystals', and one in ten was off by a factor of 2. Our tests used an earlier version of our scripts."}, "notes": ["The crystal is taken as perfectly ordered, and any mixing of its elements on one kind of site, as in a solid solution, would usually lower the conductivity, and greatly if their masses differ widely.", "The conductivity is a mean over directions, for the perfect lattice as it is at 0 K, whether or not that survives to this temperature.", "The force constants were fitted to the forces in 48 randomly displaced supercells, with Born charges found by perturbation theory with r²SCAN.", "The strongest bonds set the cubic forces' share, which says little of a loosely held atom.", "The carriers' medians are weighted by the heat that each mode carries, and that of the free path needn't be the product of the other two. These medians follow whichever modes still carry the heat, so more scattering can raise them.", "Branches are counted from the lowest at each wavevector.", "The phonons' mesh has 343 wavevectors, and a listed mode's share of the heat is that of all its equivalent wavevectors together. The modes nearest Γ also stand for the longer waves that the mesh misses, so their shares, and those of the lowest frequencies, depend on the mesh.", "Tunnelling between branches is in the conductivity, and is left out of the shares of the heat and of the medians.", "The grains' walls are taken to scatter every phonon.", "Wavevectors q are in the reciprocal axes of the conventional cell.", "The remaining notes are on the crystal's structure and ground state.", "The gap in r²SCAN is typically 20 to 30% too narrow, by our tests."], "structure": {"cell": {"a": 8.226}, "sites": [["Zn", "8c", 0.1716, 0.1716, 0.1716], ["P", "12d", 0.25, 0.5, 0], ["N", "24g", 0.141, 0.141, 0.4128], ["Se", "2a", 0, 0, 0]], "relaxed_in": "r²SCAN", "starting_structure": "a calculated one from the Open Quantum Materials Database"}, "values": {"conductivity_W_per_m_K": null, "isotopically_pure_conductivity_W_per_m_K": null, "conductivity_in_100_nm_grains_W_per_m_K": 7.1, "frequency_below_which_heat_is_carried_in_100_nm_grains_cm-1": {"50%": 122, "90%": 444}, "percent_of_heat_by_the_lowest_three_branches_in_100_nm_grains": 48, "lattice_thermal_diffusivity_mm2_per_s": null, "isochoric_heat_capacity_MJ_per_m3_K": 2.06, "heat_carriers": null, "frequency_below_which_heat_is_carried_cm-1": {"50%": 59, "90%": 158}, "percent_of_heat_by_frequency_cm-1": {"0 to 50": 40, "50 to 100": 43, "100 to 150": 6, "150 to 200": 2, "200 to 250": 2, "250 to 300": 1, "300 to 350": 1, "over 350": 5}, "percent_of_heat_by_branch": {"1": 38, "2": 29, "3": 16, "4": 1, "5": 1, "6": 4, "7 to 69": 11}, "modes_that_carry_the_most_heat": [{"branch": 1, "at": "q = (1/7, 1/7, 0)", "equivalent_wavevectors": 12, "frequency_cm-1": 33, "speed_km_per_s": 3.9, "lifetime_ps": null, "percent_of_heat": null}, {"branch": 2, "at": "q = (1/7, 1/7, 0)", "equivalent_wavevectors": 12, "frequency_cm-1": 40, "speed_km_per_s": 4.6, "lifetime_ps": null, "percent_of_heat": null}, {"branch": 3, "at": "q = (1/7, 1/7, 0)", "equivalent_wavevectors": 12, "frequency_cm-1": 67, "speed_km_per_s": 7.7, "lifetime_ps": null, "percent_of_heat": null}, {"branch": 1, "at": "q = (2/7, 1/7, 1/7)", "equivalent_wavevectors": 24, "frequency_cm-1": 59, "speed_km_per_s": 3.8, "lifetime_ps": null, "percent_of_heat": null}, {"branch": 2, "at": "q = (2/7, 1/7, 1/7)", "equivalent_wavevectors": 24, "frequency_cm-1": 62, "speed_km_per_s": 3.9, "lifetime_ps": null, "percent_of_heat": null}, {"branch": 1, "at": "q = (2/7, 2/7, 0)", "equivalent_wavevectors": 12, "frequency_cm-1": 63, "speed_km_per_s": 3.5, "lifetime_ps": null, "percent_of_heat": null}, {"branch": 1, "at": "q = (2/7, 0, 0)", "equivalent_wavevectors": 6, "frequency_cm-1": 55, "speed_km_per_s": 4.3, "lifetime_ps": null, "percent_of_heat": null}, {"branch": 2, "at": "q = (2/7, 0, 0)", "equivalent_wavevectors": 6, "frequency_cm-1": 55, "speed_km_per_s": 4.3, "lifetime_ps": null, "percent_of_heat": null}], "heat_capacity_weighted_anharmonic_linewidth_percent_of_frequency": 0.71, "cubic_forces_at_classical_thermal_displacements_percent_of_harmonic": 12, "four_phonon_percent_of_heat_carrying_phonons_scattering": null, "tunnelling_percent_of_conductivity": null}, "ground_state": {"method": "r²SCAN", "program": "dft", "energy_above_hull_meV_per_atom": 0, "magnetic_order": "none"}, "notes_on_the_results": {"notes": ["The isotopes' scattering is by Tamura's formula, with each atom's density of modes from our own sum over 14,492 wavevectors, in place of phono3py's widths. The Boltzmann equation's time includes two further solutions that were made as checks.", "The bulk crystal's conductivity isn't settled, since in the relaxation-time approximation it changes by 27% between a coarser mesh of phonons and this one. That goes for the figures that rest on it too, and the value in grains and the shares of the heat are only rough.", "In a piezoelectric crystal single modes' lifetimes are sensitive to the dynamical quadrupoles, which are left out. So the listed modes have no lifetimes or shares of the heat, and only the speed is given for the carriers.", "The conductivity would be 3% higher without four-phonon scattering, and unchanged in the relaxation-time approximation.", "Our own correction for the longest sound waves, which phono3py's mesh samples poorly, gives 24% of the conductivity.", "Tunnelling isn't calculated again for the mean values without four-phonon scattering, with one isotope of each element and in grains, but is held at 0.31 W/(m K).", "By the fitted force constants, the lowest optical mode at Γ is 119 cm⁻¹, with 60% of its kinetic energy on Zn and 29% on Se; and the lowest mode of the waves that double the cell, at N, is 88 cm⁻¹, with 51% of its kinetic energy on Zn and 36% on Se.", "A separate calculation of its harmonic spectrum, by frozen waves, found no imaginary mode at its own wavevectors."]}, "run_times": {"this_property": ["Drawing of randomly displaced supercells: 2 s on 4 vCPUs (Intel Xeon).", "r²SCAN single point, 44 runs: from 10 s (92 atoms, 4 k-points) to 37 s (115 atoms, 9 k-points) on 16 vCPUs (AMD EPYC), summing to 13 min.", "r²SCAN single point, 8 runs: from 22 s to 31 s (both of those: 69 atoms, 4 k-points) on 4 vCPUs (AMD EPYC), summing to 3.3 min.", "r²SCAN DFPT permittivity and Born charges with their ground state (23 atoms, 32 k-points, further k-points of its own for the field's response): 12 s on 16 vCPUs (AMD EPYC).", "phono3py and FourPhonon, phonon Boltzmann transport with three-phonon scattering and randomly sampled four-phonon processes, after a fit of force constants to given forces (23 atoms, 343 three-phonon q-points): 2.4 min on 16 vCPUs (AMD EPYC).", "Together these used 4.3 vCPU-hours."]}}